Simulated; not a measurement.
{"formula": "Ca3ZnP", "space_group": "Pnma", "property": "refractive index and optical absorption", "method": {"name": "r²SCAN+rVV10 by independent particles, moved to HSE06's gap, without excitons, local fields, phonons or spin–orbit coupling", "program": "dft", "known_error": "We have no test on magnets, and in our tests on 54 other crystals with direct gaps over 1.2 eV, it missed the refractive index measured below the gap by 3% on average."}, "notes": ["In a magnet one shift for all transitions is crude, and those within an ion's own shell, which colour many such crystals, are missing. Its magnetic order, with its orbitals, has less symmetry than the given structure, and so adds to any difference between polarisations. Domains, or warmth, would average that part out.", "The onsets share the error of HSE06's gap. We have no test on such magnets, and in our tests on 44 magnetic insulators of 3d metals HSE06 missed the measured gap by 0.7 eV on average.", "The remaining notes are on the crystal's structure and ground state.", "r²SCAN+rVV10 can choose the wrong magnetic order, or give one to a crystal that really has none."], "caution": "Some of these results are doubtful; see the notes after them.", "structure": {"cell": {"a": 7.506, "b": 4.354, "c": 16.843}, "sites": [["Ca", "4c", 0.0173, 0.25, 0.0972], ["Ca", "4c", 0.1659, 0.25, 0.7106], ["Ca", "4c", 0.3684, 0.25, 0.944], ["Zn", "4c", 0.138, 0.25, 0.3004], ["P", "4c", 0.2643, 0.25, 0.5398]], "relaxed_in": "r²SCAN+rVV10", "starting_structure": "a calculated one from the Open Quantum Materials Database"}, "values": {"refractive_index_at_long_wavelengths": 5.86, "electronic_permittivity": 34.3, "refractive_index_at_589_nm": 1.81, "refractive_index_at_589_nm_by_polarisation": {"along a": 1.21, "along b": 1.67, "along c": 2.43}, "birefringence_at_long_wavelengths": 2.508, "birefringence_at_589_nm": 1.222, "abbe_number": null, "onset_of_direct_absorption_at_1_per_μm_eV": 0.3, "onset_above_band_gap_eV": 0.08, "onset_of_direct_absorption_at_10_per_μm_eV": 0.48, "direct_absorption_at_589_nm_per_μm": 32, "efficiency_of_an_ideal_solar_cell_0.5_μm_thick_by_direct_absorption_percent": 2.1}, "ground_state": {"method": "r²SCAN+rVV10", "program": "dft", "energy_above_hull_meV_per_atom": 66, "magnetic_order": "antiferromagnetic"}, "notes_on_the_results": {"notes": ["Every transition is moved down by 0.07 eV, which makes the least direct gap 0.25 eV, as in HSE06. The band gap in HSE06 is 0.22 eV, and without phonons nothing is absorbed between the two.", "The transition across r²SCAN+rVV10's least direct gap is weak: its Kane energy 2|p|²/m is 0.16 eV, as a mean over polarisations (0.06 along a, 0.44 along b and 0.00 along c). The first transition at that point whose mean Kane energy is 1 eV or more lies 0.27 eV higher.", "Some polarisation reaches 1 per μm at 0.27 eV, and at 0.40 eV all of them do, a spread of 0.13 eV. By axis, it is first reached at 0.33 eV along a, 0.27 eV along b and 0.40 eV along c.", "Up to 7 eV, the mean ε₂, smoothed by 0.1 eV, has peaks of 40 at 0.7 eV and 7.0 at 3.0 eV.", "Light of 589 nm lies above the direct gap, so the index there is the real part of a complex one, which we haven't tested and which can change fast with the wavelength. The mean index rises by 0.4328 from 656 to 486 nm, for an Abbe number of 1.9, which doesn't count, since the crystal absorbs at or near those wavelengths.", "Sunlight (AM1.5G) offers 69.0 mA/cm² above the band gap of 0.22 eV, of which a film 500 nm thick on a mirror, with no reflection at its front, absorbs 68.7. With only the radiative loss of a perfect absorber with that gap, a film's efficiency would be 2.1%.", "The remaining notes are on the crystal's structure and ground state.", "In r²SCAN+rVV10, a gap as narrow as this crystal's is often half the real one, or less."]}, "run_times": {"this_property": ["HSE06 single point with band energies, 5 runs (40 atoms, 6 k-points, spin-polarised): from 2.3 min to 3.8 min (both of those: bands at 10 k-points) on 32 vCPUs (Intel Xeon), summing to 15 min.", "r²SCAN+rVV10 single point with independent-particle optics (40 atoms, 48 k-points, 24-point k-mesh for the optics, 503 bands, k·p interpolation between the k-points, spin-polarised): 8.9 min on 16 vCPUs (Intel Xeon).", "r²SCAN+rVV10 single point with independent-particle optics (40 atoms, 48 k-points, 1 k-point for the optics, 171 empty bands, spin-polarised): 4.4 min on 16 vCPUs (Intel Xeon).", "Together these used 11 vCPU-hours."]}}